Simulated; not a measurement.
{"material": "amorphous SiO₂/largely crystalline HfO₂ with an oxide layer of Li", "family": "dipole layers between amorphous silica and largely crystalline hafnia", "design": {"dopant": "Li", "codopant": null, "share": 50}, "added_cations_1e14_per_cm2": {"Li": 7.26}, "method": "Learned potentials made this structure. NEP89 quenched the two films, and PET-MAD relaxed them, and then, with every mass set to 25 u, melted the middle of the stack at 5000 K, held it at 3200 K for 4.5 ps, cooled it to 1400 K in 9 ps and then to 100 K, and relaxed it. r²SCAN at 500 eV (PAW, Γ point, dipole correction) then relaxed it for up to 12 steps, towards 0.12 eV/Å. Atoms tagged 0 stayed where the potentials put them, and those tagged 2 moved as one body. The undoped stacks' and crystalline oxides' values were calculated beforehand in the DFT code, with the same PAW files. A threshold shift is the vacuum step of a blank, which is the same stack with a layer of HfO₂, less this stack's.", "check_against_measurements": "This method missed its check: for six elements, differences between mean shifts were 0.32 V off, where 0.25 was allowed and predicting no change gives 0.44. That supports a large change's direction, and not its size. The other quantities are unchecked. No measured shift was compared for Li.", "limits": "There is no silicon channel, gate metal or fixed charge, and the layer was put at the interface by hand. The potentials have no explicit long-range electrostatics. PET-MAD's energies favour large dipoles more than r²SCAN's do, so it probably exaggerates differences between layers. The slab's free faces can set its gap. The melt's height is fixed by an assumed volume for each oxide, which the added thickness mostly repeats.", "note": "This is one small glass. Its step scatters from glass to glass by 0.6 to 1.2 V, depending on the layer, so only the mean of many is a prediction. A state's shares are as the DFT code divides it among the atoms, and another division would give other shares.", "zero_of_the_shifts": "The blank only adds HfO₂ to HfO₂, which should shift nothing, yet its vacuum step lies 0.26 ± 0.05 V from that of the stack with no layer, for an unknown cause. So the zero of these shifts is unsure by about that much, and those from the blank were mostly more negative than the measured ones.", "threshold_shift_of_all_cells_V": {"mean": -0.852, "standard_error": 0.079, "cells": 126, "mean_from_the_stack_with_no_layer": -0.586}, "r2SCAN": {"vacuum_step_hafnia_less_silica_eV": -0.122, "slab_gap_eV": 4.272, "highest_filled_state_shares": {"O": 0.94, "Si": 0.0, "Hf": 0.06, "Li": 0.0}, "lowest_empty_state_shares": {"O": 0.51, "Si": 0.1, "Hf": 0.36, "Li": 0.04}, "threshold_shift_V": -0.425, "largest_force_left_eV_per_angstrom": 0.1, "dopants": {"Li": {"effective_coordination_number": 2.8, "oxygen_bond_angstrom": 1.937, "share_of_its_oxygens_on_Si": 0.75, "share_of_its_oxygens_on_Hf": 0.62}}, "Si_O_Si_bridges": 39, "oxygens_on_one_Si": 18, "O_O_bonds": 0}, "structure_from_the_learned_potentials": {"cell_angstrom": [10.5, 10.5, 28.0], "elements": "O O Si Si O O O O O Si O O O Si Si Si O O Si O Si O O Si O Si O Si O O O O O O O Si Si O Si O Si Si Si O O O Si Si O Si O O O O Si O O Si O O O O O O Si O O O O O Si O Hf O O O O Hf Hf Hf O O O O O Hf O Hf O Hf O O O O Hf Hf O O Hf O O O Hf Hf Hf O O O O Hf O O Hf O O Hf Hf O O O O O O O O Hf O Hf O O O O Hf O O O Hf Hf O Hf O O Hf O Li Li Li Li Li Li Li O O O Li O", "tags": "010111000101001111101011001110110110000000100001010000011011101101010011221212221111212121112222121211121222112221121122122111121112122122211212111111111111", "positions_angstrom": [[4.548, 9.423, 6.54], [9.875, 3.605, 9.532], [1.286, 8.733, 9.15], [0.748, 2.781, 9.865], [6.75, 8.036, 16.63], [3.36, 0.688, 10.627], [8.358, 1.677, 8.711], [8.595, 7.397, 8.004], [8.01, 4.345, 7.816], [4.986, 6.125, 10.444], [7.079, 8.586, 6.051], [0.636, 1.976, 11.222], [4.397, 6.359, 8.927], [4.321, 5.8, 7.431], [5.558, 8.735, 12.266], [2.709, 10.059, 11.554], [8.959, 8.783, 10.262], [9.019, 3.923, 15.354], [8.623, 5.116, 14.299], [0.946, 1.65, 8.693], [9.354, 7.39, 9.498], [2.76, 8.645, 8.462], [5.898, 1.397, 9.944], [6.389, 0.96, 15.442], [8.089, 6.135, 5.825], [7.242, 4.876, 6.471], [6.817, 9.642, 11.654], [4.322, 1.84, 10.047], [3.992, 9.354, 12.265], [6.336, 0.711, 5.569], [5.452, 7.483, 11.234], [3.655, 5.62, 11.226], [6.229, 2.314, 7.608], [6.19, 5.104, 10.385], [7.283, 1.958, 16.485], [0.662, 1.818, 7.082], [0.393, 9.435, 6.475], [3.767, 2.085, 8.543], [6.037, 2.273, 6.01], [2.039, 2.406, 6.506], [8.977, 3.139, 8.28], [6.831, 1.205, 8.609], [0.199, 0.955, 12.358], [0.237, 0.528, 6.176], [6.647, 10.227, 7.988], [4.456, 2.57, 5.87], [3.451, 2.866, 7.125], [8.437, 9.355, 11.703], [1.895, 8.942, 6.033], [2.937, 4.187, 11.294], [9.952, 2.892, 6.997], [6.951, 3.549, 5.499], [3.434, 4.455, 7.407], [9.718, 8.455, 5.882], [8.378, 7.651, 6.417], [5.558, 2.045, 14.591], [1.937, 3.856, 10.036], [3.227, 8.516, 6.888], [9.373, 0.171, 11.887], [8.181, 6.528, 15.002], [1.597, 0.077, 12.687], [3.613, 6.975, 6.56], [7.522, 4.523, 13.284], [4.14, 3.052, 11.129], [6.135, 9.835, 6.49], [8.835, 6.219, 10.44], [0.512, 7.299, 9.326], [8.756, 8.373, 12.964], [0.296, 9.447, 8.088], [5.799, 5.492, 6.865], [7.237, 6.694, 17.39], [1.639, 9.244, 10.634], [1.385, 0.03, 20.971], [5.22, 8.784, 20.492], [10.34, 1.756, 13.678], [0.016, 0.034, 22.444], [0.924, 5.167, 16.674], [9.222, 1.78, 22.072], [1.384, 7.03, 20.97], [9.222, 8.779, 22.074], [4.574, 3.447, 17.264], [6.708, 0.071, 18.867], [1.148, 10.378, 18.781], [8.767, 6.544, 17.914], [5.265, 7.033, 22.45], [5.456, 9.15, 18.111], [8.076, 0.03, 22.5], [5.252, 4.946, 18.382], [2.496, 1.78, 20.688], [10.231, 5.155, 18.334], [6.518, 5.339, 16.867], [4.063, 10.386, 18.582], [0.017, 7.033, 22.445], [8.076, 3.531, 22.499], [3.969, 8.779, 22.075], [6.633, 7.03, 20.976], [6.268, 6.982, 18.769], [10.469, 5.286, 20.487], [9.112, 1.947, 15.188], [7.744, 1.781, 20.688], [2.278, 6.615, 14.955], [2.245, 1.798, 17.505], [1.411, 4.966, 14.369], [1.384, 3.53, 20.971], [2.7, 10.318, 17.215], [8.076, 7.03, 22.501], [5.265, 0.032, 22.449], [7.745, 5.281, 20.687], [2.449, 3.487, 15.227], [2.627, 3.717, 17.162], [7.747, 8.78, 20.688], [5.265, 3.532, 22.45], [3.968, 5.28, 22.076], [2.131, 4.232, 12.669], [9.274, 3.241, 18.314], [3.969, 1.779, 22.077], [7.701, 1.8, 18.463], [10.432, 1.43, 16.41], [10.47, 8.785, 20.488], [5.218, 5.285, 20.493], [0.853, 7.032, 18.618], [0.016, 3.532, 22.443], [2.824, 3.531, 22.499], [9.225, 0.414, 18.471], [1.245, 3.688, 18.837], [0.34, 1.776, 18.338], [3.376, 5.622, 17.876], [6.634, 0.029, 20.977], [3.805, 8.315, 17.051], [6.613, 3.493, 18.938], [10.083, 5.467, 13.586], [2.824, 0.03, 22.499], [7.854, 8.512, 14.894], [10.469, 1.785, 20.486], [2.498, 8.781, 20.684], [9.171, 8.999, 16.34], [9.221, 5.28, 22.073], [6.633, 3.531, 20.976], [5.218, 1.786, 20.492], [2.23, 7.046, 16.924], [5.665, 10.306, 16.268], [2.823, 7.03, 22.498], [10.164, 9.015, 18.06], [2.497, 5.281, 20.686], [9.639, 6.728, 12.223], [4.5, 9.207, 15.111], [1.592, 9.872, 14.562], [6.167, 3.224, 13.16], [7.517, 5.55, 9.262], [6.04, 3.548, 16.017], [3.559, 1.82, 14.813], [3.066, 0.06, 15.312], [1.23, 8.862, 16.748], [7.725, 0.351, 14.645], [7.559, 5.243, 11.576], [5.942, 8.519, 13.824]]}, "structure_after_r2SCAN": {"cell_angstrom": [10.5, 10.5, 28.0], "elements": "O O Si Si O O O O O Si O O O Si Si Si O O Si O Si O O Si O Si O Si O O O O O O O Si Si O Si O Si Si Si O O O Si Si O Si O O O O Si O O Si O O O O O O Si O O O O O Si O Hf O O O O Hf Hf Hf O O O O O Hf O Hf O Hf O O O O Hf Hf O O Hf O O O Hf Hf Hf O O O O Hf O O Hf O O Hf Hf O O O O O O O O Hf O Hf O O O O Hf O O O Hf Hf O Hf O O Hf O Li Li Li Li Li Li Li O O O Li O", "tags": "010111000101001111101011001110110110000000100001010000011011101101010011221212221111212121112222121211121222112221121122122111121112122122211212111111111111", "positions_angstrom": [[4.548, 9.423, 6.54], [9.872, 3.595, 9.535], [1.286, 8.733, 9.15], [0.71, 2.73, 9.891], [6.518, 7.276, 16.543], [3.342, 0.653, 10.599], [8.358, 1.677, 8.711], [8.595, 7.397, 8.004], [8.01, 4.345, 7.816], [4.964, 6.022, 10.424], [7.079, 8.586, 6.051], [0.46, 1.858, 11.184], [4.397, 6.359, 8.927], [4.321, 5.8, 7.431], [5.511, 8.587, 12.224], [2.707, 10.031, 11.545], [8.927, 8.694, 10.32], [8.726, 3.428, 15.338], [8.415, 4.531, 14.157], [0.946, 1.65, 8.693], [9.357, 7.334, 9.519], [2.76, 8.645, 8.462], [5.9, 1.351, 9.942], [6.262, 0.32, 15.331], [8.089, 6.135, 5.825], [7.242, 4.876, 6.471], [6.805, 9.514, 11.74], [4.325, 1.789, 10.032], [3.98, 9.282, 12.204], [6.336, 0.711, 5.569], [5.422, 7.411, 11.125], [3.645, 5.508, 11.231], [6.229, 2.314, 7.608], [6.164, 5.003, 10.295], [7.078, 1.331, 16.412], [0.662, 1.818, 7.082], [0.393, 9.435, 6.475], [3.767, 2.085, 8.543], [6.037, 2.273, 6.01], [2.039, 2.406, 6.506], [8.977, 3.139, 8.28], [6.831, 1.205, 8.609], [0.166, 0.878, 12.393], [0.237, 0.528, 6.176], [6.647, 10.227, 7.988], [4.456, 2.57, 5.87], [3.451, 2.866, 7.125], [8.415, 9.151, 11.809], [1.895, 8.942, 6.033], [2.963, 4.062, 11.324], [9.952, 2.892, 6.997], [6.951, 3.549, 5.499], [3.434, 4.455, 7.407], [9.718, 8.455, 5.882], [8.378, 7.651, 6.417], [5.39, 1.375, 14.479], [1.944, 3.74, 10.079], [3.227, 8.516, 6.888], [9.403, -0.076, 12.098], [7.918, 5.978, 14.72], [1.623, 0.083, 12.692], [3.613, 6.975, 6.56], [7.399, 3.861, 13.099], [4.199, 2.971, 11.142], [6.135, 9.835, 6.49], [8.828, 6.108, 10.384], [0.512, 7.299, 9.326], [8.665, 8.046, 12.97], [0.296, 9.447, 8.088], [5.799, 5.492, 6.865], [7.0, 5.947, 17.315], [1.61, 9.249, 10.634], [1.126, -0.736, 20.892], [4.961, 8.018, 20.413], [10.297, 1.717, 13.694], [-0.242, -0.733, 22.365], [0.71, 4.41, 16.607], [8.963, 1.013, 21.993], [1.126, 6.264, 20.891], [8.963, 8.012, 21.995], [4.349, 2.691, 17.169], [6.512, -0.7, 18.789], [0.928, 9.645, 18.726], [8.538, 5.791, 17.804], [5.006, 6.266, 22.371], [5.266, 8.407, 18.017], [7.818, -0.737, 22.421], [5.028, 4.186, 18.297], [2.238, 1.014, 20.609], [10.001, 4.401, 18.256], [6.283, 4.603, 16.769], [3.916, 9.703, 18.427], [-0.241, 6.266, 22.366], [7.818, 2.764, 22.42], [3.71, 8.012, 21.996], [6.375, 6.264, 20.897], [6.048, 6.22, 18.693], [10.211, 4.519, 20.408], [8.909, 1.454, 15.117], [7.486, 1.014, 20.609], [2.049, 5.902, 14.942], [1.998, 1.049, 17.418], [1.174, 4.273, 14.356], [1.126, 2.764, 20.892], [2.476, 9.565, 17.166], [7.817, 6.263, 22.422], [5.006, -0.735, 22.37], [7.487, 4.515, 20.608], [2.262, 2.771, 15.141], [2.406, 2.965, 17.078], [7.489, 8.013, 20.609], [5.007, 2.765, 22.372], [3.71, 4.513, 21.998], [2.159, 3.93, 12.679], [9.038, 2.488, 18.228], [3.711, 1.012, 21.998], [7.467, 1.048, 18.388], [10.192, 0.762, 16.282], [10.212, 8.018, 20.409], [4.96, 4.518, 20.414], [0.63, 6.251, 18.58], [-0.242, 2.765, 22.364], [2.566, 2.764, 22.42], [9.014, -0.323, 18.383], [1.008, 2.936, 18.758], [0.106, 1.032, 18.25], [3.162, 4.867, 17.816], [6.375, -0.737, 20.898], [3.599, 7.592, 16.986], [6.367, 2.728, 18.86], [9.897, 4.872, 13.488], [2.566, -0.737, 22.42], [7.638, 7.957, 14.877], [10.211, 1.018, 20.407], [2.239, 8.014, 20.605], [8.926, 8.31, 16.337], [8.962, 4.513, 21.994], [6.374, 2.764, 20.897], [4.96, 1.019, 20.414], [2.024, 6.31, 16.886], [5.646, 9.574, 16.119], [2.565, 6.263, 22.419], [9.95, 8.267, 18.036], [2.238, 4.514, 20.607], [9.486, 6.386, 12.289], [4.322, 8.577, 15.038], [1.36, 9.698, 14.451], [5.967, 2.638, 13.03], [7.454, 5.636, 9.212], [5.82, 2.862, 15.936], [3.433, 1.16, 14.78], [2.904, -0.608, 15.288], [1.0, 8.102, 16.741], [7.648, -0.167, 14.537], [7.559, 4.723, 11.434], [5.79, 8.15, 13.746]]}, "run_times": ["melt and quench of 2 cells with the learned potential PET-MAD, 64 runs (156 atoms): 1,979 to 5,468 s each on 4 vCPUs (AMD EPYC, Intel Xeon).", "r²SCAN relaxation, 126 runs (156 atoms): 79 to 797 s each on 16 vCPUs (AMD EPYC, Intel Xeon).", "HSE06 single point, 4 runs (156 atoms): 360 to 636 s each on 16 vCPUs (AMD EPYC, Intel Xeon)."]}